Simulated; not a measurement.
{"formula": "Bi3SbTe6", "space_group": "R-3m", "property": "pair of antisites", "of": {"defect": "Bi and Sb on each other's sites", "charge": 0}, "method": {"name": "r²SCAN+rVV10 supercell, relaxed in a fixed cell", "program": "dft", "known_error": "It wasn't checked against measurement; in seven tests a larger cell changed it by up to 0.34 eV, and may change it by more where the two atoms aren't neighbours or leave their sites."}, "notes": ["Two nearby atoms of unlike elements, from among Bi, Sb and Te, were exchanged in a supercell of 60 atoms that repeats every 11.6 Å, and all atoms were relaxed in the fixed cell.", "Only the neutral defect was calculated, though in a crystal with a gap a charged one may cost less.", "An element's sites are numbered in the order in which the structure lists them.", "The values leave out spin–orbit coupling.", "The remaining notes are on the crystal's structure and ground state.", "The ground state's band edges weren't searched for again with spin–orbit coupling, so its gap with that may be too wide. The ground state's two gaps alone don't show whether spin–orbit coupling has inverted the bands.", "Without spin–orbit coupling, the gap in r²SCAN+rVV10 of a compound of Pb, Bi or Po can be far wider than the real one, as it is in PbTe and Bi₂Te₃.", "With spin–orbit coupling a gap in r²SCAN+rVV10 is usually too narrow, unless the bands are inverted, so it needn't be nearer the real one than the gap without."], "caution": "Some of these results are doubtful; see the notes after them.", "values": {"energy_to_exchange_two_nearby_atoms_eV": -0.01}, "structure": {"cell": {"a": 8.737, "c": 31.327}, "sites": [["Bi", "18h", 0.1659, 0.8341, 0.7316], ["Sb", "6c", 0, 0, 0.3972], ["Te", "3a", 0, 0, 0], ["Te", "6c", 0, 0, 0.2126], ["Te", "9e", 0.5, 0, 0], ["Te", "18h", 0.162, 0.838, 0.5481]], "relaxed_in": "r²SCAN+rVV10", "starting_structure": "an ordered model of a disordered alloy, made by putting other elements into a structure from the Materials Project or the Crystallography Open Database and relaxing it with the learned potential PET-OMat"}, "ground_state": {"method": "r²SCAN+rVV10", "program": "dft", "energy_above_hull_meV_per_atom": 0, "magnetic_order": "none"}, "notes_on_the_results": {"notes": ["The cheapest pair is Bi–Sb (4.37 Å), whose exchange takes −0.01 eV. Since that is below zero, the crystal is lower with some atoms exchanged than in this order.", "The mean distance to the atoms that were nearest to each site goes from 3.15 to 3.10 Å with Sb on Bi's site (6 Te, which end at 2.95 to 3.25 Å) and from 3.10 to 3.16 Å with Bi on Sb's site (6 Te, which end at 3.08 to 3.24 Å).", "The crystal's gap in r²SCAN+rVV10 is 0.56 eV, and the swap leaves no level deep in it, and no free electrons or holes.", "A learned potential (PET-OMat) gave DFT its first guesses, and found no other low minimum by pushing the atoms around this pair, leaving aside any in which it goes back. Also relaxed: Bi–Sb (4.75 Å), 0.01 eV higher. Further pairs were relaxed only with that potential, which puts Sb–Te4 (2.99 Å), Bi–Te4 (3.07 Å), Bi–Te2 (3.06 Å) and 6 more higher, though it can misrank them."]}, "run_times": {"this_property": ["The learned potential PET-OMat, relaxations of a supercell with an antisite pair (60 atoms, 11 defect positions): 34 s on 16 vCPUs (AMD EPYC).", "r²SCAN+rVV10 relaxation in a fixed cell (60 atoms, 6 k-points, 4 steps): 5 s on one H100 GPU.", "r²SCAN+rVV10 relaxation in a fixed cell, 2 runs (60 atoms, 6 k-points, 5 steps): 48 to 78 s each on 16 vCPUs (Intel Xeon).", "r²SCAN+rVV10 single point, 4 runs (60 atoms): from 5 s (6 k-points, spin-polarised) to 7 s (24 k-points) on one H100 GPU, summing to 22 s.", "r²SCAN+rVV10 single point, 2 runs (60 atoms): 50 s (6 k-points, spin-polarised) and 88 s (24 k-points) on 16 vCPUs (AMD EPYC).", "r²SCAN+rVV10 single point, 2 runs (20 atoms): 26 s (18 k-points) and 44 s (72 k-points) on 4 vCPUs (Intel Xeon).", "Together these used 84 vCPU-minutes and 27 s of an H100.", "Its runs, timed or not, include those on the perfect crystal."]}}